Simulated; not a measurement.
{"film": "amorphous Y₂Si₂O₇", "guest": "Co", "charge": "+2", "method": "Plane-wave PAW DFT in our DFT code, at Γ, in fixed periodic cells with one added atom of the guest. Many starts were proposed by a learned potential, and r²SCAN found every structure here, with a cutoff of 330 eV, coarse grids and a held total spin. Energies are single points at those structures, with a free spin and the program's search for lower electronic states, in r²SCAN, r²SCAN+rVV10 and PBEsol at 570 eV, and in HSE06 and DD-PBE0 at 510 eV. (The cutoffs are smooth, and the program's warnings quote their upper ends, 10% higher.) Another method may prefer another site, spin or path than r²SCAN's. DD-PBE0 is PBE0 with 1/ε∞ of exact exchange, here 0.32. A full shell with a wide gap was tested for a magnetic state only in r²SCAN. There is no spin–orbit coupling, and no thermal or zero-point term. A cell's highest filled and lowest empty Kohn–Sham levels are given where they lie at the guest, shifted for its images, which can put them outside the gap.", "cells": "The film is modelled by 5 periodic cells, with no surface, which were chosen from 8 for a low energy and a wide gap. They were quenched from the melt, with springs to keep hot anions from pairing: 5 by the learned potential NEP89, under 1 GPa, at a median of about 9 K/ps. The learned potential PET-MAD-S 1.6 then annealed each briefly and kept whichever of 210 or more local disturbances lowered it, and r²SCAN+rVV10 relaxed it to zero stress. This record uses 2 of them.", "check_against_measurements": "This film and charge haven't been checked. In the method's main check, which it missed, singly charged ions' barriers in SiO₂ and As₂Se₃ were about a quarter too low. Six looser comparisons were from 56% too low to 31% too high, and four disputed or doubtful measurements were missed by factors of 2 to 9.", "known_errors": "Cells' barriers scatter by a median 21% of their mean. A missed chain leaves a barrier too high, and a missed site too low. Searched twice as hard from another seed, 11 barriers under 2.8 eV moved by a mean of 7% (37% at worst). Higher ones are usually too high: 11 moved by a mean of 12% (39% at worst), mostly downwards. The RPA, at r²SCAN's structures, differed from 113 full shells' barriers by a mean of 4%, and VASP's r²SCAN from 14 barriers by 1%. In cells four times as large, 9 barriers at charge +1 moved by a mean of 1.4%, and 3 other saddles weren't found again. Real films have rarer and deeper traps, and other defects, than a few small cells do.", "film_alone": {"atoms_in_a_cell": {"O": 70, "Si": 20, "Y": 20}, "density_g_per_cm3": 4.04, "r²SCAN_permittivity_at_Γ_as_a_median_of_three_cells": {"static": 10.99, "optical": 3.09}, "gap_at_Γ_eV": {"r²SCAN": 4.9, "r²SCAN+rVV10": 4.79, "PBEsol": 4.26, "HSE06": 6.02, "DD-PBE0": 7.46}}, "definitions": "A cell's barrier is the highest top on the lowest chain of hops found that takes the guest from its lowest site to a site at least 10 Å away, and counts from the lowest site. The search, in r²SCAN, pulled the guest from the low sites in many directions, ran elastic bands between some of them, converged the saddles that mattered, and relaxed to both sides of each. The other methods were run only at the first site and r²SCAN's one or two highest tops, so they can miss their own highest. It's that atom's own barrier, with no field and no other defect. The charge is the whole cell's, and the barrier has no correction for its images. The film's strain energy is that of its atoms as they stand, with the guest taken away, over the untouched film. Its lasting change compares the last site with the first, each emptied and relaxed. Two of the film's atoms count as bonded up to 0.33 Å over their covalent radii's sum, unless both are Si, Ge, B or P and they share two or more N, O or C neighbours. A bond is listed as broken or made only if their distance also changes by over 0.5 Å, and a metal's contacts with metals, Si or Ge aren't listed.", "this_charge's_mean_energy_over_the_stablest_at_mid-gap_eV": {"r²SCAN": 0.0, "HSE06": 0.0}, "methods_spread_percent_of_r²SCAN's": 19, "methods_agree_on_the_cells'_order": true, "rates": {"about": "log₁₀ of the rate a second of such a move, from each method's mean barrier, with an assumed prefactor of 10¹³ a second, no field, and the film and the charge unchanged. An error of 0.2 eV is 1.5 powers of ten at 400 °C.", "100 °C": {"r²SCAN": -28.9, "r²SCAN+rVV10": -29.0, "PBEsol": -22.5, "HSE06": -29.8, "DD-PBE0": -30.5, "r²SCAN's_slowest_and_fastest_cells": [-32.1, -25.6]}, "400 °C": {"r²SCAN": -10.2, "r²SCAN+rVV10": -10.3, "PBEsol": -6.7, "HSE06": -10.7, "DD-PBE0": -11.1, "r²SCAN's_slowest_and_fastest_cells": [-12.0, -8.4]}}, "by_cell": {"cell 1": {"search": "20 paths that a learned potential proposed, 550 pulls (9 of them drawing together atoms of the film that had lost a bond) and 16 bands met 231 sites and 73 converged saddles, in 21,137 force calls, of which the last 7,278 gained little or nothing. It had gone on from a lower site that was found after it first ended.", "r²SCAN": {"lowest_site": {"film's_bonds_changed": {"broken": {"Y–O": 10, "Si–O": 1}, "made": {"Y–O": 7, "Si–O": 1}}, "neighbours_Å": "O 1.93, O 2.04, O 2.11, O 2.12, O 2.27", "guest's_Bader_charge_e": 1.32, "cell's_moment_μB": 3.0, "guest's_Hirshfeld_moment_μB": 2.63, "highest_filled_level": {"over_the_film's_valence_edge_eV": 1.11, "share_on_the_guest": 0.82}, "lowest_empty_level": {"over_the_film's_valence_edge_eV": 3.14, "share_on_the_guest": 0.83}, "film's_strain_energy_eV": 2.84, "atoms_within_3.6_Å_of_the_guest_xyz": "O 1.88 0.24 -0.37; O -0.63 -0.88 1.73; O -0.11 2.10 0.19; O -0.44 0.40 -2.03; O 0.79 -2.10 -0.31; Si -1.64 2.56 -0.03; O -2.73 1.47 0.47; Y 2.06 2.40 -0.61; Y 2.17 -0.65 -2.37; Y -1.32 -2.90 0.95; Y 2.91 -1.50 0.70; O 2.50 0.08 2.28; Si -1.14 1.68 -2.73; Y -2.57 0.30 2.33; Si 0.45 -3.14 -1.52"}, "highest_top": {"distance_from_the_lowest_site_Å": 11.7, "film's_bonds_changed_since_then": {"broken": {"Y–O": 15, "Si–O": 2}, "made": {"Y–O": 15, "Si–O": 2}}, "neighbours_Å": "O 1.92, O 1.92, O 1.97, O 2.00", "guest's_Bader_charge_e": 1.25, "cell's_moment_μB": 3.0, "guest's_Hirshfeld_moment_μB": 2.54, "highest_filled_level": {"over_the_film's_valence_edge_eV": -0.3, "share_on_the_guest": 0.79}, "lowest_empty_level": {"over_the_film's_valence_edge_eV": 1.86, "share_on_the_guest": 0.86}, "film's_strain_energy_eV": 2.87, "atoms_within_3.6_Å_of_the_guest_xyz": "O 0.89 -0.47 1.63; O 1.75 0.69 -0.40; O -1.70 -0.94 -0.30; O -1.15 1.59 -0.36; Si -2.20 0.48 -0.97; Si 2.29 0.16 1.07; O 0.49 -2.67 -0.86; Y -0.61 -2.55 1.22; Y 0.88 2.39 -1.56; O -1.77 0.16 -2.51; O -1.48 -1.02 2.61; O -0.32 2.09 2.64"}, "hops": [{"top_eV": 2.74, "neighbours_at_the_top_Å": "O 1.85, O 1.89, O 2.04, O 2.20", "next_site_eV": 1.68, "neighbours_there_Å": "O 1.95, O 2.00, O 2.03, O 2.07, O 2.32, O 2.34", "guest_moves_Å": 4.0, "film's_largest_move_Å": 2.6, "lesser_sites_passed": 5}, {"top_eV": 2.87, "neighbours_at_the_top_Å": "O 1.76, O 1.93, O 2.09, O 2.42", "next_site_eV": 1.3, "neighbours_there_Å": "O 1.98, O 2.06, O 2.07, O 2.22, O 2.23", "guest_moves_Å": 5.3, "film's_largest_move_Å": 1.0, "lesser_sites_passed": 9}, {"top_eV": 2.53, "neighbours_at_the_top_Å": "O 1.97, O 2.04, O 2.08, O 2.18, O 2.24", "next_site_eV": 1.5, "neighbours_there_Å": "O 1.97, O 1.99, O 2.11, O 2.15, O 2.30", "guest_moves_Å": 0.2, "film's_largest_move_Å": 1.2, "lesser_sites_passed": 1}, {"top_eV": 3.33, "neighbours_at_the_top_Å": "O 1.87, O 1.89, O 2.09, O 2.24, Si 2.28", "next_site_eV": 2.0, "neighbours_there_Å": "O 1.99, O 2.01, O 2.08, O 2.15, O 2.29, O 2.40", "guest_moves_Å": 4.7, "film's_largest_move_Å": 1.2, "lesser_sites_passed": 3}, {"top_eV": 3.01, "neighbours_at_the_top_Å": "O 1.97, O 1.97, O 1.99, O 2.11", "next_site_eV": 2.52, "neighbours_there_Å": "O 1.93, O 1.95, O 2.08, O 2.12, O 2.50", "guest_moves_Å": 3.1, "film's_largest_move_Å": 0.8, "lesser_sites_passed": 5}, {"top_eV": 3.34, "neighbours_at_the_top_Å": "O 1.92, O 1.92, O 1.97, O 2.00", "next_site_eV": 1.89, "neighbours_there_Å": "O 1.95, O 2.00, O 2.01, O 2.04, O 2.33, O 2.45", "guest_moves_Å": 3.7, "film's_largest_move_Å": 0.7}], "film's_bonds_changed_at_the_end": {"broken": {"Y–O": 12, "Si–O": 2}, "made": {"Y–O": 12, "Si–O": 2}}, "lasting_change_in_the_film_eV": -0.22}}, "cell 2": {"search": "30 paths that a learned potential proposed, 627 pulls (13 of them drawing together atoms of the film that had lost a bond) and 12 bands met 257 sites and 84 converged saddles, in 24,851 force calls, of which the last 7,834 gained little or nothing. It had gone on from a lower site that was found after it first ended.", "r²SCAN": {"lowest_site": {"film's_bonds_changed": {"broken": {"Y–O": 20, "Si–O": 1}, "made": {"Y–O": 20, "Si–O": 2}}, "neighbours_Å": "O 2.01, O 2.06, O 2.11, O 2.12, O 2.20", "guest's_Bader_charge_e": 1.41, "cell's_moment_μB": 3.0, "guest's_Hirshfeld_moment_μB": 2.68, "highest_filled_level": {"over_the_film's_valence_edge_eV": 0.61, "share_on_the_guest": 0.86}, "lowest_empty_level": {"over_the_film's_valence_edge_eV": 2.88, "share_on_the_guest": 0.85}, "film's_strain_energy_eV": 2.04, "atoms_within_3.6_Å_of_the_guest_xyz": "O 1.91 0.10 -0.62; O -1.71 -0.02 -1.16; O 0.07 -0.77 1.97; O 0.15 -1.96 -0.81; O -0.57 1.81 1.11; O -0.09 2.21 -1.47; Si -0.52 2.93 -0.07; Si -1.22 -1.66 2.35; O -2.04 -2.18 1.05; Y -0.50 -1.41 -2.85; Si -3.19 0.17 -0.50; Si 2.90 1.32 -1.03; Y 1.19 0.88 3.04; Si 0.87 -3.37 -0.55; O -3.27 0.95 0.94; O 3.01 0.51 1.89"}, "highest_top": {"distance_from_the_lowest_site_Å": 10.0, "film's_bonds_changed_since_then": {"broken": {"Y–O": 5}, "made": {"Y–O": 5}}, "neighbours_Å": "O 1.83, O 1.96, O 1.97", "guest's_Bader_charge_e": 1.24, "cell's_moment_μB": 3.0, "guest's_Hirshfeld_moment_μB": 2.57, "highest_filled_level": {"over_the_film's_valence_edge_eV": -0.69, "share_on_the_guest": 0.78}, "lowest_empty_level": {"over_the_film's_valence_edge_eV": 1.14, "share_on_the_guest": 0.84}, "film's_strain_energy_eV": 1.99, "atoms_within_3.6_Å_of_the_guest_xyz": "O -1.04 1.07 1.06; O -0.99 -0.03 -1.70; O 1.19 -1.06 -1.15; Si -0.26 -1.46 -1.97; O 0.53 2.36 -1.37; Si -2.49 0.34 1.20; O 0.46 -2.62 1.16; Y 2.66 1.01 -0.82; O -1.12 -2.56 -1.15; O 2.10 -0.93 2.05; O 1.85 2.47 0.84; O -2.34 -1.09 1.97; O -3.25 -0.05 -0.18; Si 0.95 -2.00 2.58; Y -0.16 3.24 1.02; Y 2.46 -2.52 0.10"}, "hops": [{"top_eV": 2.56, "neighbours_at_the_top_Å": "O 1.83, O 1.83, O 1.89, O 2.49", "next_site_eV": 1.55, "neighbours_there_Å": "O 1.92, O 1.95, O 1.95, O 1.97", "guest_moves_Å": 2.8, "film's_largest_move_Å": 1.7, "lesser_sites_passed": 1}, {"top_eV": 2.69, "top_is": "the highest point of a pull or a band, as no saddle converged", "neighbours_at_the_top_Å": "O 1.93, O 1.97, O 2.13, O 2.17, O 2.36, Y 2.72", "next_site_eV": 1.54, "neighbours_there_Å": "O 1.95, O 1.99, O 1.99, O 2.07, O 2.25", "guest_moves_Å": 2.9, "film's_largest_move_Å": 0.4, "lesser_sites_passed": 1}, {"top_eV": 2.53, "neighbours_at_the_top_Å": "O 1.91, O 1.94, O 2.16, O 2.46", "next_site_eV": 0.65, "neighbours_there_Å": "O 1.91, O 2.00, O 2.01, O 2.05", "guest_moves_Å": 3.6, "film's_largest_move_Å": 1.7, "lesser_sites_passed": 1}, {"top_eV": 1.43, "neighbours_at_the_top_Å": "O 1.94, O 1.96, O 2.02", "next_site_eV": 0.73, "neighbours_there_Å": "O 1.95, O 2.02, O 2.04, O 2.08", "guest_moves_Å": 0.2, "film's_largest_move_Å": 0.9, "lesser_sites_passed": 3}, {"top_eV": 2.37, "neighbours_at_the_top_Å": "O 1.91, O 2.02, O 2.04", "next_site_eV": 1.94, "neighbours_there_Å": "O 2.02, O 2.04, O 2.07, O 2.18, O 2.26", "guest_moves_Å": 3.4, "film's_largest_move_Å": 1.0, "lesser_sites_passed": 4}, {"neighbours_at_the_top_Å": "O 1.83, O 1.96, O 1.97", "next_site_eV": 2.36, "neighbours_there_Å": "O 1.87, O 1.92, O 1.95, O 2.09, Y 2.83", "guest_moves_Å": 1.9, "film's_largest_move_Å": 1.1, "lesser_sites_passed": 2}], "film's_bonds_changed_at_the_end": {"broken": {"Y–O": 3}, "made": {"Y–O": 4}}, "lasting_change_in_the_film_eV": -0.65}}}, "run_times": ["further relaxations at one charge, in r²SCAN at the searches' cutoff, in our DFT code, 2 runs (111 atoms): 146 to 159 s each on one H100.", "a stretch of the search for hops, in r²SCAN at the searches' cutoff, in our DFT code, 8 runs (111 atoms): 1,060 to 4,087 s each on one H100.", "searches for saddles and their ends with a learned potential, and not DFT, 8 runs (111 atoms): 174 to 382 s each on one shared H100.", "saddles from proposed paths, in r²SCAN at the searches' cutoff, in our DFT code, 4 runs (111 atoms): 426 to 776 s each on one H100.", "bands that could complete a lower chain, in r²SCAN at the searches' cutoff, in our DFT code, 2 runs (111 atoms): 59 to 100 s each on one H100.", "relaxations of the film with the guest taken out, in r²SCAN at the searches' cutoff, in our DFT code, 4 runs (110 atoms): 174 to 435 s each on 4 vCPUs (AMD EPYC 9755).", "single points in r²SCAN, with the search for lower states, in our DFT code, 10 runs (110 to 111 atoms): 104 to 1,861 s each on 8 vCPUs (AMD EPYC 9755).", "single points in r²SCAN, then r²SCAN+rVV10, then PBEsol, with the search for lower states, in our DFT code, 6 runs (111 atoms): 467 to 605 s each on 8 vCPUs (AMD EPYC 9755).", "single points in HSE06, then DD-PBE0, with the search for lower states, in our DFT code, 6 runs (111 atoms): 42 to 66 s each on one H100."]}